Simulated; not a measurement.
{"material": "BaZrO₃/Ba₀.₅Pb₀.₅HfO₃ on SrZr₀.₅Hf₀.₅O₃(001)", "family": "junctions of perovskite oxides", "design": {"substrate": "SrZr0.5Hf0.5O3", "face": "001", "first": "BaZrO3", "second": "Ba0.5Pb0.5HfO3"}, "junction": "BaZrO₃/Ba₀.₅Pb₀.₅HfO₃ on SrZr₀.₅Hf₀.₅O₃(001)", "structure": "perovskite", "substrate": "SrZr₀.₅Hf₀.₅O₃", "face": "(001)", "method": {"program": "dft", "version": "0.2.0 for most permittivities and relaxations of superlattices", "settings": "PAW at 520 eV. Each layer is relaxed in r²SCAN as a strained bulk crystal. Its band edges are those of a dielectric-dependent hybrid, which is PBE0 with its share of exact exchange set once to the inverse of the layer's electronic permittivity in r²SCAN. r²SCAN adds the shifts from a finer k-mesh and from spin–orbit coupling. The potentials at the atoms of an r²SCAN superlattice line up the two layers, whose middles are held while the interfaces relax, and the barriers are the mean of its two interfaces'."}, "check_against_measurements": {"summary": "The barrier for holes was compared with five measured junctions (Schafranek et al., 2011; Treske et al., 2015; Baniecki et al., 2017; Kim et al., 2019; Hoffmann et al., 2026), which are too few for a verdict. Two of the five are photoemission values that their authors think 0.3 and 0.4 eV too small, and two more junctions were left out since laboratories disagree. Its mean error was 0.58 eV in a value, more than the measured values' mean size of 0.34 eV, and 0.43 eV in a change between two junctions, which beats predicting no change (0.73 eV) only through one of the five. Two barriers calculated as 1.1 eV were measured as 0.16 and 0.30 eV, and one calculated as −0.54 eV as 0.15 eV. HSE06, which hadn't been chosen beforehand, did better on the same five, with 0.37 eV in a value and 0.16 eV in a change. The barrier for electrons did worse than predicting no change, with a mean error of 1.2 eV on six junctions, whose values were derived from valence offsets and gaps, or from tunnelling fits that their authors call underestimates (Kim et al., 2017 and 2019; Cho et al., 2021). Alloys and the gaps are unchecked.", "properties": {"barrier for holes": {"bar": "missed, with too few cases, an error in a change of 0.43 eV, against a bar of 0.35 and 0.73 for predicting no change, and an error in a value of 0.58 eV, against a bar of 0.17", "least_change_taken_as_resolved": "0.75 eV"}}, "failed": {"barrier for electrons": "an error in a change of 0.83 eV, against a bar of 0.13 and 0.27 for predicting no change"}}, "warnings": "An alloy is one small ordered cell, the interfaces are undoped, and the atoms don't vibrate. Whether a layer could be grown, or would relax its strain, separate or take another structure, is untested. Each bulk layer keeps a centre of inversion, so a ferroelectric is calculated unpolarised. The superlattice's free planes can polarise. In five junctions with a titanate, barring their moves in the plane changed the r²SCAN line-up by up to 0.05 eV. Relaxed in the DFT code's r²SCAN, eleven alloys' lattice constants lay from 0.1% below to 0.8% above the interpolated ones, so an alloy's strains can be out by that much. Two B cations in equal amounts are in rock-salt order, whose gap may be far from a random alloy's. The layers share an AO plane at one interface and a BO₂ plane at the other, and the barriers are the mean of the two. Those planes leave no charge even where the cations' valences differ, so any electron gas is left out.", "definitions": "The barrier for electrons is the second layer's conduction edge less the first's, and that for holes is the first's valence edge less the second's. Of the four methods, the last is the result, and the only one that the check against measurements speaks of. The substrate only sets the lattice in the plane. Strain is positive under tension, against a lattice that in an alloy is interpolated linearly between calculated ones.", "barriers_from_the_first_layer_into_the_second_eV": {"r²SCAN": {"electrons": 0.527, "holes": -0.47}, "HSE06": {"electrons": 0.57, "holes": -0.743}, "dielectric-dependent hybrid": {"electrons": 0.496, "holes": -0.843}, "that hybrid with spin–orbit coupling": {"electrons": -0.075, "holes": -0.847}}, "calculated_alignment": "between straddling and staggered, as one barrier is under 0.1 eV", "layers": [{"material": "BaZrO₃", "is_an_ordered_model_of_an_alloy": false, "strains_along_the_cell_vectors_in_the_plane_percent": [-2.54, -2.54], "principal_strains_in_the_plane_percent": [-2.54, -2.54], "strain_along_the_growth_percent": 1.72, "mean_bonds_A": {"Zr–O": 2.09}, "mean_B_O_B_angles_degrees": {"in the plane": 165.3, "across the plane": 179.9}, "electronic_permittivity_r2scan": 4.51, "share_of_exact_exchange": 0.222, "orbitals_of_the_edges_r2scan": {"valence": {"O 2p": 0.986, "Ba 5p": 0.006}, "conduction": {"O 2p": 0.012, "Zr 4d": 0.987}}, "gap_eV": {"r²SCAN": 3.84, "HSE06": 4.821, "dielectric-dependent hybrid": 5.318, "that hybrid with spin–orbit coupling": 5.293}, "structure_before_relaxing_A": {"symbols": ["O", "O", "O", "O", "O", "O", "O", "O", "O", "O", "O", "O", "Zr", "Zr", "Zr", "Zr", "Ba", "Ba", "Ba", "Ba"], "cell": [[5.796, 0.0, 0.0], [0.0, 5.796, 0.0], [0.0, 0.0, 8.540784]], "positions": [[1.3041, 1.5939, -0.213528], [4.2021, 1.3041, 0.213528], [1.5939, 4.4919, -0.213528], [4.4919, 4.2021, 0.213528], [0.289789, 0.0, 2.135196], [2.608211, 2.898, 2.135196], [1.5939, 1.3041, 4.48392], [4.4919, 1.5939, 4.056864], [1.3041, 4.2021, 4.48392], [4.2021, 4.4919, 4.056864], [-0.289789, 0.0, 6.405588], [3.187789, 2.898, 6.405588], [0.0, 0.0, 0.0], [2.898, 2.898, 0.0], [0.0, 0.0, 4.270392], [2.898, 2.898, 4.270392], [2.898, 0.0, 2.135196], [0.0, 2.898, 2.135196], [2.898, 0.0, 6.405588], [0.0, 2.898, 6.405588]]}, "structure_after_relaxing_A": {"symbols": ["O", "O", "O", "O", "O", "O", "O", "O", "O", "O", "O", "O", "Zr", "Zr", "Zr", "Zr", "Ba", "Ba", "Ba", "Ba"], "cell": [[5.796, 0.0, 0.0], [0.0, 5.796, 0.0], [0.0, 0.000768, 8.555037]], "positions": [[1.261925, 1.636852, 8.554728], [4.159925, 1.261916, 0.000308], [1.636075, 4.534852, 8.554728], [4.534075, 4.159916, 0.000308], [0.000954, 0.000192, 2.138759], [2.897046, 2.898192, 2.138759], [1.636075, 1.262299, 4.277827], [4.534075, 1.636468, 4.27721], [1.261925, 4.160299, 4.277827], [4.159925, 4.534468, 4.27721], [5.795046, 0.000576, 6.416278], [2.898954, 2.898576, 6.416278], [0.0, -0.0, 0.0], [2.898, 2.898, -0.0], [-0.0, 0.000384, 4.277518], [2.898, 2.898384, 4.277518], [2.898569, 0.000192, 2.138759], [-0.000569, 2.898192, 2.138759], [2.897431, 0.000576, 6.416278], [0.000569, 2.898576, 6.416278]]}}, {"material": "Ba₀.₅Pb₀.₅HfO₃", "is_an_ordered_model_of_an_alloy": true, "strains_along_the_cell_vectors_in_the_plane_percent": [-1.11, -1.11], "principal_strains_in_the_plane_percent": [-1.11, -1.11], "strain_along_the_growth_percent": 1.17, "mean_bonds_A": {"Hf–O": 2.081}, "mean_B_O_B_angles_degrees": {"in the plane": 165.8, "across the plane": 166.0}, "electronic_permittivity_r2scan": 4.99, "share_of_exact_exchange": 0.2, "orbitals_of_the_edges_r2scan": {"valence": {"O 2p": 0.781, "Pb 6s": 0.212}, "conduction": {"O 2s": 0.011, "O 2p": 0.025, "Hf 5d": 0.871, "Pb 6p": 0.092}}, "gap_eV": {"r²SCAN": 3.897, "HSE06": 4.649, "dielectric-dependent hybrid": 4.971, "that hybrid with spin–orbit coupling": 4.372}, "structure_before_relaxing_A": {"symbols": ["O", "O", "O", "O", "O", "O", "O", "O", "O", "O", "O", "O", "Hf", "Hf", "Hf", "Hf", "Ba", "Pb", "Ba", "Pb"], "cell": [[5.796, 0.0, 0.0], [0.0, 5.796, 0.0], [0.0, 0.0, 8.343644]], "positions": [[1.3041, 1.5939, -0.208609], [4.2021, 1.3041, 0.208609], [1.5939, 4.4919, -0.208609], [4.4919, 4.2021, 0.208609], [0.289775, 0.0, 2.085911], [2.608225, 2.898, 2.085911], [1.3041, 1.5939, 4.380431], [4.2021, 1.3041, 3.963213], [1.5939, 4.4919, 4.380431], [4.4919, 4.2021, 3.963213], [-0.289775, 0.0, 6.257733], [3.187775, 2.898, 6.257733], [0.0, 0.0, 0.0], [2.898, 2.898, 0.0], [0.0, 0.0, 4.171822], [2.898, 2.898, 4.171822], [2.898, 0.0, 2.085911], [0.0, 2.898, 2.085911], [2.898, 0.0, 6.257733], [0.0, 2.898, 6.257733]]}, "structure_after_relaxing_A": {"symbols": ["O", "O", "O", "O", "O", "O", "O", "O", "O", "O", "O", "O", "Hf", "Hf", "Hf", "Hf", "Ba", "Pb", "Ba", "Pb"], "cell": [[5.796, 0.0, 0.0], [0.0, 5.796, 0.0], [0.0, 0.0, 8.385162]], "positions": [[1.301961, 1.596043, 8.181715], [4.192534, 1.29454, 0.000226], [1.603466, 4.50146, 8.384936], [4.494039, 4.199957, 0.203447], [0.122023, 0.226586, 2.09629], [2.671077, 2.776273, 2.09629], [1.301961, 1.596043, 4.396028], [4.192534, 1.29454, 4.192355], [1.603466, 4.50146, 4.192807], [4.494039, 4.199957, 3.989134], [5.673977, -0.226586, 6.288871], [3.124923, 3.019727, 6.288871], [0.0, -0.0, -0.0], [2.898, 2.898, -0.0], [0.0, -0.0, 4.192581], [2.898, 2.898, 4.192581], [2.942789, -0.044852, 2.09629], [0.132192, 2.765625, 2.09629], [2.853211, 0.044852, 6.288871], [-0.132192, 3.030375, 6.288871]]}}], "superlattice": {"thicknesses_A": {"Ba₀.₅Pb₀.₅HfO₃": 23.1, "BaZrO₃": 27.8}, "atoms_held": [1, 3, 6, 8, 11, 14, 17, 20, 23, 26, 29, 31, 34, 36, 39, 42, 45, 48, 51, 53, 56, 59, 63, 66, 70, 73, 76, 79, 82, 85, 89, 92, 95, 98, 102, 105, 108, 111, 115, 118], "structure_before_relaxing_A": {"symbols": ["O", "O", "O", "O", "O", "O", "O", "O", "O", "O", "O", "O", "O", "O", "O", "O", "O", "O", "O", "O", "O", "O", "O", "O", "O", "O", "O", "O", "O", "O", "O", "O", "O", "Hf", "Hf", "Hf", "Hf", "Hf", "Hf", "Hf", "Hf", "Hf", "Hf", "Hf", "Ba", "Ba", "Ba", "Pb", "Pb", "Pb", "Ba", "Ba", "Pb", "Pb", "Pb", "O", "O", "O", "O", "O", "O", "O", "O", "O", "O", "O", "O", "O", "O", "O", "O", "O", "O", "O", "O", "O", "O", "O", "O", "O", "O", "O", "O", "O", "O", "O", "O", "O", "O", "O", "O", "O", "O", "O", "Zr", "Zr", "Zr", "Zr", "Zr", "Zr", "Zr", "Zr", "Zr", "Zr", "Zr", "Zr", "Zr", "Ba", "Ba", "Ba", "Ba", "Ba", "Ba", "Ba", "Ba", "Ba", "Ba", "Ba", "Ba", "Ba"], "cell": [[5.796, 0.0, 0.0], [0.0, 5.796, 0.0], [0.0, 0.002496, 50.863066]], "positions": [[1.301961, 1.598539, 50.659619], [1.301961, 1.596043, 8.181715], [1.301961, 1.596043, 16.566877], [4.192534, 1.29454, 8.385388], [4.192534, 1.29454, 16.77055], [1.603466, 4.503956, 50.86284], [1.603466, 4.50146, 8.384936], [1.603466, 4.50146, 16.770098], [4.494039, 4.199957, 8.588609], [4.494039, 4.199957, 16.973771], [0.122023, 0.226586, 2.09629], [0.122023, 0.226586, 10.481452], [0.122023, 0.226586, 18.866614], [2.671077, 2.776273, 2.09629], [2.671077, 2.776273, 10.481452], [2.671077, 2.776273, 18.866614], [1.301961, 1.596043, 4.396028], [1.301961, 1.596043, 12.78119], [1.301961, 1.596043, 21.166352], [4.192534, 1.29454, 4.192355], [4.192534, 1.29454, 12.577517], [4.192534, 1.29454, 20.962679], [1.603466, 4.50146, 4.192807], [1.603466, 4.50146, 12.577969], [1.603466, 4.50146, 20.963131], [4.494039, 4.199957, 3.989134], [4.494039, 4.199957, 12.374296], [4.494039, 4.199957, 20.759458], [5.673977, 5.569414, 6.288871], [5.673977, 5.569414, 14.674033], [3.124923, 3.019727, 6.288871], [3.124923, 3.019727, 14.674033], [3.124923, 3.019727, 23.059195], [0.0, -0.0, 0.0], [0.0, 5.796, 8.385162], [0.0, 5.796, 16.770324], [2.898, 2.898, 8.385162], [2.898, 2.898, 16.770324], [0.0, 5.796, 4.192581], [0.0, 5.796, 12.577743], [0.0, 5.796, 20.962905], [2.898, 2.898, 4.192581], [2.898, 2.898, 12.577743], [2.898, 2.898, 20.962905], [2.942789, 5.751148, 2.09629], [2.942789, 5.751148, 10.481452], [2.942789, 5.751148, 18.866614], [0.132192, 2.765625, 2.09629], [0.132192, 2.765625, 10.481452], [0.132192, 2.765625, 18.866614], [2.853211, 0.044852, 6.288871], [2.853211, 0.044852, 14.674033], [5.663808, 3.030375, 6.288871], [5.663808, 3.030375, 14.674033], [5.663808, 3.030375, 23.059195], [1.261925, 1.636276, 25.197646], [1.261925, 1.637044, 33.752683], [1.261925, 1.637812, 42.30772], [4.159925, 1.262108, 25.198263], [4.159925, 1.262876, 33.7533], [4.159925, 1.263644, 42.308337], [4.159925, 1.261916, 0.000308], [1.636075, 4.534276, 25.197646], [1.636075, 4.535044, 33.752683], [1.636075, 4.535812, 42.30772], [4.534075, 4.160108, 25.198263], [4.534075, 4.160876, 33.7533], [4.534075, 4.161644, 42.308337], [4.534075, 4.159916, 0.000308], [0.000954, 5.796384, 27.336714], [0.000954, 5.797152, 35.891751], [0.000954, 5.79792, 44.446788], [2.897046, 2.898384, 27.336714], [2.897046, 2.899152, 35.891751], [2.897046, 2.89992, 44.446788], [1.636075, 1.262491, 29.475782], [1.636075, 1.263259, 38.030819], [1.636075, 1.264027, 46.585856], [4.534075, 1.63666, 29.475165], [4.534075, 1.637428, 38.030202], [4.534075, 1.638196, 46.585239], [1.261925, 4.160491, 29.475782], [1.261925, 4.161259, 38.030819], [1.261925, 4.162027, 46.585856], [4.159925, 4.53466, 29.475165], [4.159925, 4.535428, 38.030202], [4.159925, 4.536196, 46.585239], [5.795046, 5.796, 23.059196], [5.795046, 5.796768, 31.614233], [5.795046, 5.797536, 40.16927], [5.795046, 5.798304, 48.724307], [2.898954, 2.898768, 31.614233], [2.898954, 2.899536, 40.16927], [2.898954, 2.900304, 48.724307], [-0.0, 5.796192, 25.197955], [-0.0, 5.79696, 33.752992], [-0.0, 5.797728, 42.308029], [2.898, 2.898192, 25.197955], [2.898, 2.89896, 33.752992], [2.898, 2.899728, 42.308029], [2.898, 2.898, 0.0], [-0.0, 5.796576, 29.475473], [-0.0, 5.797344, 38.03051], [-0.0, 5.798112, 46.585547], [2.898, 2.898576, 29.475473], [2.898, 2.899344, 38.03051], [2.898, 2.900112, 46.585547], [2.898569, 5.796384, 27.336714], [2.898569, 5.797152, 35.891751], [2.898569, 5.79792, 44.446788], [5.795431, 2.898384, 27.336714], [5.795431, 2.899152, 35.891751], [5.795431, 2.89992, 44.446788], [2.897431, 5.796, 23.059196], [2.897431, 5.796768, 31.614233], [2.897431, 5.797536, 40.16927], [2.897431, 5.798304, 48.724307], [0.000569, 2.898768, 31.614233], [0.000569, 2.899536, 40.16927], [0.000569, 2.900304, 48.724307]]}, "structure_after_relaxing_A": {"symbols": ["O", "O", "O", "O", "O", "O", "O", "O", "O", "O", "O", "O", "O", "O", "O", "O", "O", "O", "O", "O", "O", "O", "O", "O", "O", "O", "O", "O", "O", "O", "O", "O", "O", "Hf", "Hf", "Hf", "Hf", "Hf", "Hf", "Hf", "Hf", "Hf", "Hf", "Hf", "Ba", "Ba", "Ba", "Pb", "Pb", "Pb", "Ba", "Ba", "Pb", "Pb", "Pb", "O", "O", "O", "O", "O", "O", "O", "O", "O", "O", "O", "O", "O", "O", "O", "O", "O", "O", "O", "O", "O", "O", "O", "O", "O", "O", "O", "O", "O", "O", "O", "O", "O", "O", "O", "O", "O", "O", "O", "Zr", "Zr", "Zr", "Zr", "Zr", "Zr", "Zr", "Zr", "Zr", "Zr", "Zr", "Zr", "Zr", "Ba", "Ba", "Ba", "Ba", "Ba", "Ba", "Ba", "Ba", "Ba", "Ba", "Ba", "Ba", "Ba"], "cell": [[5.796, 0.0, 0.0], [0.0, 5.796, 0.0], [0.0, 0.002496, 50.863066]], "positions": [[1.26658, 1.625371, 50.785199], [1.301961, 1.596043, 8.181715], [1.295356, 1.603292, 16.584651], [4.192534, 1.29454, 8.385388], [4.188631, 1.292533, 16.769135], [1.609594, 4.518856, 50.798279], [1.603466, 4.50146, 8.384936], [1.607602, 4.507537, 16.768429], [4.494039, 4.199957, 8.588609], [4.495751, 4.199001, 16.965237], [0.090877, 0.199706, 2.087016], [0.122023, 0.226586, 10.481452], [0.106996, 0.219379, 18.86826], [2.690611, 2.804826, 2.100324], [2.671077, 2.776273, 10.481452], [2.683363, 2.791949, 18.868321], [1.278465, 1.617355, 4.344175], [1.301961, 1.596043, 12.78119], [1.306596, 1.593608, 21.123358], [4.176213, 1.275077, 4.189679], [4.192534, 1.29454, 12.577517], [4.188974, 1.293269, 20.969904], [1.620472, 4.516147, 4.191399], [1.603466, 4.50146, 12.577969], [1.612358, 4.512466, 20.968134], [4.502706, 4.190136, 4.030315], [4.494039, 4.199957, 12.374296], [4.499533, 4.197316, 20.819934], [5.686159, 5.577963, 6.287539], [5.673977, 5.569414, 14.674033], [3.114836, 3.007621, 6.289913], [3.124923, 3.019727, 14.674033], [3.104713, 2.988238, 23.070952], [0.013705, -0.016378, -0.028189], [0.0, 5.796, 8.385162], [-0.001692, 5.792398, 16.770364], [2.898, 2.898, 8.385162], [2.900883, 2.900095, 16.77066], [-0.003349, 5.782776, 4.189954], [0.0, 5.796, 12.577743], [0.003394, 5.804883, 20.968343], [2.911208, 2.900465, 4.195566], [2.898, 2.898, 12.577743], [2.887443, 2.896061, 20.966587], [2.950825, 5.742801, 2.076364], [2.942789, 5.751148, 10.481452], [2.943777, 5.750621, 18.872987], [0.208358, 2.694772, 2.101989], [0.132192, 2.765625, 10.481452], [0.143643, 2.746561, 18.871494], [2.852638, 0.045036, 6.288732], [2.853211, 0.044852, 14.674033], [5.665865, 3.031206, 6.283137], [5.663808, 3.030375, 14.674033], [5.589627, 3.097769, 23.06595], [1.277586, 1.620677, 25.10039], [1.261925, 1.637044, 33.752683], [1.261322, 1.638448, 42.301026], [4.145177, 1.238899, 25.244555], [4.159925, 1.262876, 33.7533], [4.160004, 1.26383, 42.306253], [4.188024, 1.279064, -0.065405], [1.661109, 4.551179, 25.246608], [1.636075, 4.535044, 33.752683], [1.635678, 4.535691, 42.305628], [4.58009, 4.115004, 25.241976], [4.534075, 4.160876, 33.7533], [4.532926, 4.163029, 42.310963], [4.488459, 4.21844, 0.072219], [0.01819, 5.817796, 27.336554], [0.000954, 5.797152, 35.891751], [0.008646, 5.804029, 44.444055], [2.878878, 2.881335, 27.335838], [2.897046, 2.899152, 35.891751], [2.89222, 2.891913, 44.441391], [1.635631, 1.263636, 29.49448], [1.636075, 1.263259, 38.030819], [1.629389, 1.270944, 46.599081], [4.531746, 1.632016, 29.478448], [4.534075, 1.637428, 38.030202], [4.531723, 1.633969, 46.578161], [1.267643, 4.163733, 29.478191], [1.261925, 4.161259, 38.030819], [1.266295, 4.165469, 46.578154], [4.168981, 4.526111, 29.462602], [4.159925, 4.535428, 38.030202], [4.161823, 4.535388, 46.557266], [5.709176, 5.590592, 23.070891], [5.791365, 5.792799, 31.614899], [5.795046, 5.797536, 40.16927], [5.776405, 5.772278, 48.722791], [2.90248, 2.903393, 31.614814], [2.898954, 2.899536, 40.16927], [2.924842, 2.919605, 48.710929], [-0.011156, 5.811434, 25.202934], [0.0, 5.79696, 33.752992], [0.000352, 5.798542, 42.306622], [2.882437, 2.910408, 25.203776], [2.898, 2.89896, 33.752992], [2.897552, 2.899418, 42.305222], [2.918842, 2.88549, -0.028371], [0.002887, 5.79692, 29.477029], [0.0, 5.797344, 38.03051], [-0.000664, 5.796082, 46.580988], [2.898147, 2.895937, 29.477588], [2.898, 2.899344, 38.03051], [2.900949, 2.901607, 46.576042], [2.899209, 5.79501, 27.35215], [2.898569, 5.797152, 35.891751], [2.896861, 5.799235, 44.442435], [5.797208, 2.896554, 27.331943], [5.795431, 2.899152, 35.891751], [5.795934, 2.900463, 44.444314], [2.845664, 5.848596, 23.077272], [2.900446, 5.794576, 31.615543], [2.897431, 5.797536, 40.16927], [2.899804, 5.798058, 48.706855], [0.000942, 2.898113, 31.613705], [0.000569, 2.899536, 40.16927], [0.005387, 2.898132, 48.727014]]}}, "run_times": ["r²SCAN relaxation of a strained layer in the DFT code, 4 runs (20 atoms): 41 to 172 s each on 16 vCPUs (AMD EPYC, Intel Xeon).", "r²SCAN bands and permittivity of a strained layer in the DFT code, 2 runs (20 atoms): 73 to 105 s each on 16 vCPUs (AMD EPYC).", "r²SCAN, HSE06, dielectric-dependent hybrid and spin–orbit levels of a strained layer in the DFT code, 2 runs (20 atoms): 127 to 601 s each on 16 vCPUs (AMD EPYC, Intel Xeon).", "r²SCAN relaxation of the superlattice (120 atoms): 254 s on 16 vCPUs (AMD EPYC)."]}